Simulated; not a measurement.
{"formula": "BaN2", "space_group": "C2/c", "property": "Bader charges", "method": {"name": "r²SCAN, with Bader's analysis of the density", "program": "our DFT code", "known_error": "In our tests on over 100 crystals, our DFT code's and VASP's mean charges of an element differed by 0.01 e in the median, and by about 0.3 e at most, in perchlorates, where our DFT code's match a calculation with all the electrons."}, "notes": ["A Bader charge is not an oxidation state: in a salt it's usually smaller, and in an alloy it also counts how the atoms share the space.", "Our own script averages the atoms' charges, and gives any maximum of the density on a bond between two like atoms of a non-metal or metalloid to those atoms.", "Electrons between the atoms, as in an electride, count as an atom's unless the density has a maximum there.", "The remaining notes are on the crystal's structure and ground state.", "r²SCAN makes azides too stable beside N₂. So an azide can seem stable though the real one would release energy by giving off N₂."], "caution": "The crystal's structure or ground state is in some doubt; see the notes after the results.", "structure": {"cell": {"a": 7.162, "b": 4.405, "c": 7.321, "beta": 105.28}, "sites": [["Ba", "4e", 0, 0.1987, 0.25], ["N", "8f", 0.2034, 0.3553, 0.9547]], "relaxed_in": "r²SCAN", "starting_structure": "a measured one from the Crystallography Open Database"}, "values": {"mean_charges_e": {"Ba": 1.4, "N": -0.7}, "mean_basin_volumes_Å3": {"Ba": 25.5, "N": 15.1}}, "ground_state": {"method": "r²SCAN", "program": "our DFT code", "energy_above_hull_meV_per_atom": 0, "magnetic_order": "antiferromagnetic"}, "notes_on_the_results": {"notes": ["The remaining notes are on the crystal's structure and ground state.", "An estimate puts this formula's other structure higher. It rests on a stored DFT result in VASP's r²SCAN, shifted by a fit to the scale of our DFT code's r²SCAN. Only the shift depends on a structure that a learned potential relaxed.", "Only some starts reach its moments, and DFT often gives such a metal moments that the real one lacks, so this one's may not be real.", "In its magnetic order, a distortion strains the crystal by up to 0.3%, which is averaged out in the structure that is given."]}, "run_times": {"this_property": ["Our DFT code, r²SCAN single point with Bader charges (12 atoms, 432 k-points, spin-polarised): 48 s on 16 vCPUs (AMD EPYC)."]}}